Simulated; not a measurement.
{"formula": "KIn(TeO3)2", "space_group": "Pnma", "property": "the gap and the moments in a hybrid functional", "method": {"name": "a hybrid functional, starting from the crystal as relaxed in r²SCAN", "program": "dft", "settings": {"hybrid": "r2SCAN0"}, "run_in": "r²SCAN0", "as_run": ["The DFT code calculated the crystal as relaxed in r²SCAN, with no atom moved, in r²SCAN0, which has 25% exact exchange at every range, with the rest of exchange and correlation from r²SCAN."], "in_general": "Bands and any moments are made self-consistent in the hybrid from the ground state's magnetic order, with atoms held and without spin–orbit coupling. The less a crystal screens, the more exact exchange it needs. In our tests against 125 nonmagnetic solids' measured gaps, HSE06 was mostly nearer where PBE0 gave under 5 eV, which averaged 0.5 too wide. PBE0 was nearer above. Beyond 6.5 eV both fell short. The DFT code gives the levels and the moments, and our own scripts find the band edges among them."}, "notes": ["The DFT code calculated the crystal as relaxed in r²SCAN, with no atom moved, in r²SCAN0, which has 25% exact exchange at every range, with the rest of exchange and correlation from r²SCAN."], "structure": {"cell": {"a": 13.387, "b": 5.852, "c": 8.313}, "sites": [["K", "4c", 0.129, 0.25, 0.0024], ["In", "4c", 0.4064, 0.25, 0.7891], ["Te", "4c", 0.1978, 0.25, 0.5122], ["Te", "4c", 0.4255, 0.25, 0.2137], ["O", "4c", 0.3363, 0.25, 0.5531], ["O", "4c", 0.4878, 0.25, 0.012], ["O", "8d", 0.0051, 0.5078, 0.8064], ["O", "8d", 0.2023, 0.005, 0.3676]], "relaxed_in": "r²SCAN", "starting_structure": "a measured one from the Crystallography Open Database"}, "values": {"band_gap_by_r²SCAN0_in_eV": 5.06}, "notes_on_the_results": {"notes": ["Band gap (r²SCAN0): 5.06 eV, direct, at Γ. r²SCAN's own gap is 3.35 eV, and direct."]}, "run_times": {"this_calculation": ["r²SCAN0 single point with band energies (40 atoms, 18 k-points, bands at 6 k-points): 2.3 min on 32 vCPUs (Intel Xeon)."]}}